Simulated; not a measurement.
{"formula": "C16H14N2O2S", "space_group": "P-1", "property": "orbital make-up of the electronic states", "method": {"name": "r²SCAN+rVV10, with Löwdin's projections of the states", "program": "our DFT code", "known_error": "In our tests on 61 crystals, our DFT code and VASP agreed within 0.05 eV on a centre and 1 point on a share nine times in ten, but another choice of orbitals often changes a share by 10 to 60% of itself, and typically moves a centre by 0.1 eV, or by 0.3 for an early metal's d and 0.7 for a metal's p."}, "notes": ["Our DFT code projects the states on free atoms' orbitals, made orthogonal by Löwdin's method, and our own script averages over energy, so counts and shares are approximate.", "A shell's centre is the mean energy of the middle 80% of its filled states, over all its element's atoms, and its marks are the means around their 10% and 90% points. Its count includes its share of the bonds, so a formally empty shell has one too.", "What a shell has below the lowest energy that is counted, as in the 2s bands of N, O and F, is left out, so its count can be short.", "Energies are from the valence-band top, and states are counted down to −12 eV. A shell may have gaps between its marks, so its centre is a mean and needn't be a level. Weight in a distant band can pull a mark far out, and the centre too.", "The shares of the highest filled and the lowest empty state are means over any states that are degenerate with them. Those within 0.3 eV can differ, since a flatter band nearby can outweigh that state.", "The rest of the states lies in shells that aren't named, such as most elements' outer s, or in no orbital, as between the atoms.", "The remaining notes are on the crystal's structure and ground state.", "In a crystal of molecules, the gap in r²SCAN+rVV10 was typically 35 to 45% narrower than by G₀W₀ in our tests."], "structure": {"cell": {"a": 6.841, "b": 10.073, "c": 10.695, "alpha": 112.44, "beta": 88.73, "gamma": 97.54}, "sites": [["C", "2i", 0.0487, 0.2041, 0.4863], ["C", "2i", 0.0972, 0.0719, 0.3943], ["C", "2i", 0.1246, 0.7499, 0.5366], ["C", "2i", 0.1845, 0.9557, 0.7252], ["C", "2i", 0.195, 0.6565, 0.0926], ["C", "2i", 0.1926, 0.6126, 0.4427], ["C", "2i", 0.2056, 0.2244, 0.1566], ["C", "2i", 0.2125, 0.7427, 0.0177], ["C", "2i", 0.2343, 0.5142, 0.0311], ["C", "2i", 0.2393, 0.2921, 0.0555], ["C", "2i", 0.2689, 0.6876, 0.8827], ["C", "2i", 0.2861, 0.0211, 0.4105], ["C", "2i", 0.2893, 0.4561, 0.8966], ["C", "2i", 0.2927, 0.2261, 0.9248], ["C", "2i", 0.3068, 0.5459, 0.823], ["C", "2i", 0.3292, 0.3056, 0.8361], ["H", "2i", 0.1045, 0.2816, 0.2322], ["H", "2i", 0.0801, 0.5477, 0.3654], ["H", "2i", 0.1454, 0.2669, 0.5735], ["H", "2i", 0.1503, 0.6972, 0.1969], ["H", "2i", 0.1461, 0.1105, 0.1075], ["H", "2i", 0.1812, 0.8535, 0.0655], ["H", "2i", 0.2325, 0.5489, 0.4989], ["H", "2i", 0.2882, 0.9074, 0.3473], ["H", "2i", 0.2826, 0.7552, 0.8242], ["H", "2i", 0.316, 0.0418, 0.5165], ["H", "2i", 0.3253, 0.6382, 0.3926], ["H", "2i", 0.3443, 0.2298, 0.2086], ["H", "2i", 0.3525, 0.5009, 0.7191], ["H", "2i", 0.4085, 0.0837, 0.3808], ["O", "2i", 0.215, 0.4333, 0.1091], ["O", "2i", 0.3888, 0.2526, 0.7202], ["N", "2i", 0.0222, 0.0099, 0.7129], ["N", "2i", 0.2428, 0.8309, 0.6448], ["S", "2i", 0.348, 0.048, 0.8671]], "relaxed_in": "r²SCAN+rVV10", "starting_structure": "a measured one from the Crystallography Open Database"}, "values": {"filled_shells": {"C 2p": {"electrons_per_atom": 2.7, "centre_eV": -4.99, "lower_mark_eV": -9.2, "upper_mark_eV": -1.3}, "H 1s": {"electrons_per_atom": 0.7, "centre_eV": -5.22, "lower_mark_eV": -9.2, "upper_mark_eV": -3.1}, "O 2p": {"electrons_per_atom": 4.4, "centre_eV": -4.25, "lower_mark_eV": -8.8, "upper_mark_eV": -0.6}, "N 2p": {"electrons_per_atom": 3.6, "centre_eV": -3.58, "lower_mark_eV": -9.5, "upper_mark_eV": -0.6}, "S 3p": {"electrons_per_atom": 3.9, "centre_eV": -2.71, "lower_mark_eV": -7.0, "upper_mark_eV": -0.1}}, "shares_within_0.3_eV_of_the_valence_band_top_percent": {"S 3p": 46, "C 2p": 33, "N 2p": 10, "O 2p": 7, "H 1s": 1, "the rest": 2}, "shares_within_0.3_eV_of_the_conduction_band_bottom_percent": {"C 2p": 74, "O 2p": 18, "H 1s": 3, "the rest": 4}, "shares_of_the_highest_filled_state_percent": {"S 3p": 45, "C 2p": 36, "N 2p": 9, "O 2p": 7, "H 1s": 1, "the rest": 2}, "shares_of_the_lowest_empty_state_percent": {"C 2p": 72, "O 2p": 21, "H 1s": 3, "the rest": 4}}, "ground_state": {"method": "r²SCAN+rVV10", "program": "our DFT code", "energy_above_hull_meV_per_atom": 210, "magnetic_order": "none"}, "notes_on_the_results": {"notes": ["The remaining notes are on the crystal's structure and ground state.", "Its volume ends 8% smaller than in the measured structure from which it began. The calculation leaves out thermal and zero-point expansion."]}, "run_times": {"this_property": ["Our DFT code, r²SCAN+rVV10 single point with density of states (70 atoms, 36 k-points, 288-point k-mesh for the density of states): 6.5 min on 16 vCPUs (AMD EPYC)."]}}